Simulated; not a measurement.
{"formula": "BiVO4", "space_group": "I4_1/a", "property": "point defect", "of": {"defect": "Ce on Bi's site"}, "method": {"name": "r²SCAN supercell at one k-point, searched from several starting structures in PBEsol, corrected for its size, and set against HSE06's band edges", "program": "VASP 6.6.1, with our DFT code for the band edges and the permittivity, and pydefect 0.10.1 for the correction", "known_error": "Levels of a 4f shell weren't checked against measurement, but in r²SCAN Eu's lay 1.1 and 2.9 eV nearer the valence band, in two crystals, than an empirical model of spectra puts them; formation energies were 0.5 eV off for Schottky and Frenkel pairs, nearly all in halides, and a like calculation of neutral oxygen vacancies was 0.8 eV off."}, "notes": ["Charges from +1 to −1 were calculated, in a supercell of 60 atoms whose images lie 10.0 Å apart. There, at one mean-value k-point, away from Γ, VASP relaxed nine defect structures with PBEsol, and then, with r²SCAN, the best at each charge that the defect held. A relaxation stops, often at its first step in the second functional, once it is predicted to gain under 4 meV more in the first or 8 meV in the second, and that gain is counted. One that runs out of steps may have up to 50 meV left. The size correction (after Kumagai and Oba) uses a static permittivity of 67 to 90 by axis.", "Where Ce has a partly filled d or f shell, its levels are less sure, since r²SCAN misplaces such a shell. Spin–orbit coupling is left out, though it is strong in the f shell of Ce.", "Only the nearest neighbours are listed, so longer bonds may be left out. In such a compound of Bi and V, HSE06's gap may be too wide as well as too narrow, and the levels' depths err with it. The edges' error also passes into the formation energies of charged states, and of those with a shallow or localised carrier.", "The remaining notes are on the crystal's structure and ground state.", "With spin–orbit coupling a gap in r²SCAN is usually too narrow, so it needn't be nearer the real one than the gap without."], "structure": {"origin_choice": 2, "cell": {"a": 5.121, "c": 11.621}, "sites": [["Bi", "4a", 0, 0.25, 0.125], ["V", "4b", 0, 0.25, 0.625], ["O", "16f", 0.1391, 0.0011, 0.7037]], "relaxed_in": "r²SCAN", "starting_structure": "a calculated one from the Materials Project"}, "values": {"host_band_gap_eV": 3.29, "stable_charges": [1, 0], "transition_levels": [{"charges": "+1/0", "above_valence_band_eV": 1.87, "below_conduction_band_eV": 1.42}], "formation_energy_with_fermi_level_at_valence_band_top_eV": {"+1": -1.67, "0": 0.2, "-1": 3.55}, "formation_energy_with_fermi_level_in_mid_gap_eV": -0.03, "growth_for_these_energies": {"favours_the_defect": "most", "chemical_potentials_from_elements_at_0_K_eV": {"Ce": -6.81, "Bi": 0.0}, "in_equilibrium_with": ["solid CeVO₄ from the Materials Project"]}, "unpaired_electrons": {"+1": 0, "0": 1}, "capture_of_a_carrier": {"charge_before": 0, "captures": "hole", "zero_phonon_line_eV": 1.87, "relaxation_energy_eV": 0.59, "mean_phonon_energy_meV": 70, "huang_rhys_factor": 8.3, "classical_barrier_to_nonradiative_capture_eV": 0.7, "emission_peak_if_radiative_eV": 1.28, "emission_width_at_300_K_eV": 0.51}}, "ground_state": {"method": "r²SCAN", "program": "our DFT code", "energy_above_hull_meV_per_atom": 0, "magnetic_order": "none"}, "notes_on_the_results": {"notes": ["Aligned by the mean electrostatic potential, HSE06's valence-band top lies 0.46 eV below r²SCAN's, and its conduction-band bottom 0.42 eV above r²SCAN's, whose gap is 2.41 eV with the supercell's settings. These values leave out spin–orbit coupling, which narrows the ground state's gap by 0.14 eV. Unless it is said below, a deep level stays put while those edges move, so its depth changes by that edge's shift.", "No negative state was found to be stable in the gap (though the crossing (0/−1) lies only 0.06 eV inside the conduction band).", "At a charge of +1, it has 8 O at 2.36 to 2.43 Å, where Bi had 8 O at 2.43 to 2.47 Å. At a charge of 0, with one unpaired electron and 83% of the atoms' spin on one Ce, it has 8 O at 2.44 to 2.48 Å, where Bi had 8 O at 2.43 to 2.47 Å.", "At a charge of 0 the defect can capture a hole from the valence-band top, which frees 1.87 eV. The atoms then move, by 1.3 amu^½ Å in mass-weighted distance, and give 0.59 eV to phonons, so the emission peaks at 1.28 eV. Of that relaxation, 0.27 eV is the correction for the cell's size, mostly for the ions' polarisation beyond it. The motion and its forces are only those within the cell. By the forces that set off that motion, the phonons' mean energy is 70 meV, and so the Huang–Rhys factor is 8.3. That makes the band 0.48 eV wide at half its height in the cold, and 0.51 eV at 300 K. The two states' parabolas cross 0.70 eV up, which is the classical barrier to capture without light. Any error in HSE06's gap passes into these energies. Stiff modes rule the phonons' mean energy, so the Huang–Rhys factor is a lower bound. This isn't the light of a transition within Ce's own d or f shells, which wasn't calculated. In our tests in GaN, this method's emission peaks were 0.15 to 0.9 eV too low.", "O₂ is taken as no richer than at 1000 K and 1 bar, and all else is at 0 K. With the Fermi level less than 1.67 eV above the valence-band top its energy is below zero, so it would form until it had pushed the Fermi level back.", "The remaining notes are on the crystal's structure and ground state.", "The crystal's relaxation began in space group C2/c with 12 atoms in the primitive cell, and ended within 0.03 Å of the higher symmetry of space group I4_1/a.", "Without spin–orbit coupling, a wide gap in r²SCAN of an oxide of Bi is typically within about 10% of the measured edge of absorption."]}, "run_times": {"this_property": ["Our DFT code, r²SCAN single point, 2 runs (12 atoms): 6 s (75 k-points) and 16 s (256 k-points) on 4 vCPUs (AMD EPYC).", "Our DFT code, r²SCAN single point with band energies (12 atoms, 75 k-points, bands at 125 k-points): 9 s on 16 vCPUs (AMD EPYC).", "Our DFT code, r²SCAN single point with band energies (12 atoms, 128 k-points, bands at 4 k-points): 12 s on 4 vCPUs (AMD EPYC).", "Our DFT code, HSE06 single point with band energies (12 atoms, 75 k-points, bands at 7 k-points): 92 s on 16 vCPUs (AMD EPYC).", "Our DFT code, r²SCAN DFPT Γ-point phonons, permittivity and Born charges with their ground state (12 atoms, 96 k-points, further k-points of its own for the field's response): 28 s on 16 vCPUs (AMD EPYC).", "Our DFT code, r²SCAN DFPT Γ-point phonons with their ground state (12 atoms, 384 k-points): 54 s on 16 vCPUs (AMD EPYC).", "pydefect, finite-size charge corrections, 11 runs: 2 to 3 s each on 4 vCPUs (AMD EPYC), summing to 28 s.", "Its runs, timed or not, include those on the perfect crystal, and any on an element, but not those behind its hull of competing phases."]}}